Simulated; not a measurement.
{"formula": "Sr2Au4ZnSn3", "space_group": "P-4m2", "property": "Mössbauer parameters", "of": {"nucleus": "197Au"}, "method": {"name": "r²SCAN", "program": "dft", "known_error": "Those of linear gold(I) were 11 to 38% too small, and those of square-planar gold(III) up to 1.9 mm/s off, most of all where the measured one is near zero."}, "notes": ["Spin–orbit coupling is left out, which can move the gradients at and beside Au and Sn. In our tests it moved some heavy elements' by next to nothing, and Bi's in Bi₂Se₃ by over half.", "The line was fitted to shifts from −1.47 to +2.45 mm/s, so one outside that range may be further off."], "structure": {"cell": {"a": 4.66, "c": 11.1}, "sites": [["Sr", "2g", 0, 0.5, 0.2476], ["Au", "1a", 0, 0, 0], ["Au", "1b", 0.5, 0.5, 0], ["Au", "2g", 0, 0.5, 0.6236], ["Zn", "1c", 0.5, 0.5, 0.5], ["Sn", "1d", 0, 0, 0.5], ["Sn", "2g", 0, 0.5, 0.8664]], "relaxed_in": "r²SCAN", "starting_structure": "a calculated one from the Alexandria database"}, "values": {"sites": {"Au1": {"isomer_shift_mm_per_s": null, "quadrupole_splitting_mm_per_s": -0.74, "Vzz_1e21_V_per_m2": -6.95, "asymmetry": 0, "Vzz_axis": "along c"}, "Au2": {"isomer_shift_mm_per_s": null, "quadrupole_splitting_mm_per_s": -0.58, "Vzz_1e21_V_per_m2": -5.49, "asymmetry": 0, "Vzz_axis": "along c"}, "Au3": {"isomer_shift_mm_per_s": null, "quadrupole_splitting_mm_per_s": 1.5, "Vzz_1e21_V_per_m2": 13.7, "asymmetry": 0.45, "Vzz_axis": "at right angles to c"}}}, "ground_state": {"method": "r²SCAN", "program": "dft", "energy_above_hull_meV_per_atom": 7, "magnetic_order": "none"}, "notes_on_the_results": {"notes": ["The parameters are for atoms at rest. Velocities are for the γ ray of 77.3 keV. The splitting has the sign of eQVzz, for the ground level's tabulated quadrupole moment Q of +547 mb (Stone, IAEA, INDC(NDS)-0833, 2021). A site's number counts its element's sites in the structure's order.", "At Au1 the isomer shift comes out as +2.53 mm/s.", "At Au2 the isomer shift comes out as +2.52 mm/s.", "At Au3 the isomer shift comes out as +4.08 mm/s.", "By Löwdin's projections in the DFT code, Au1's d orbitals hold 9.66 electrons, and dxy + dx²−y² − (dxz + dyz)/2 − dz² is +0.02, with z along the axis of Vzz; Au2's d orbitals hold 9.66 electrons, and dxy + dx²−y² − (dxz + dyz)/2 − dz² is +0.02, with z along the axis of Vzz; Au3's d orbitals hold 9.65 electrons, and dxy + dx²−y² − (dxz + dyz)/2 − dz² is −0.03, with z along the axis of Vzz. These counts move charge from anions to cations, so they compare only between sites with like neighbours, and to about 0.03 electron. A positive imbalance makes Vzz more positive, but uneven p orbitals, which aren't counted, often outweigh it.", "The isomer shift is against a source in Pt, from the density at the nucleus by a straight line that is fitted to the measured shifts of 12 sites. It misses those by nearly a fifth of their range, so the shift isn't given as a value."]}, "run_times": {"this_property": ["r²SCAN single point with electric field gradients (10 atoms, 1,620 k-points): 3.7 min on 4 vCPUs (Intel Xeon).", "r²SCAN single point with electric field gradients on a coarser k-mesh as a check (10 atoms, 768 k-points): 2.1 min on 4 vCPUs (Intel Xeon).", "r²SCAN single point (10 atoms, 384 k-points): 43 s on 4 vCPUs (AMD EPYC).", "Together these used 26 vCPU-minutes."]}}